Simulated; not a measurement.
{"formula": "Na2NpBr6", "space_group": "P4_2/mnm", "property": "magnetic ground state among collinear orders", "method": {"name": "r²SCAN+rVV10", "program": "dft", "known_error": "On compounds of Ce, Yb and the actinides in our tests, it told rightly whether a magnet has a net moment or is an antiferromagnet in 29 of 41, and gave moments to 30 of 43 that have no magnetic order."}, "notes": ["The moments are spins alone, and a site's is that within a sphere whose radius is about 0.4 of its atom's shortest bond.", "The values with spin–orbit coupling rest on a further run, with no atom moved and the spins started along c. All the others leave it out. A small change in an actinide's spin doesn't show that the coupling matters little.", "A partly filled 5f shell has several states in r²SCAN, and a calculation can end in one that is up to 0.1 eV per atom above the lowest, with another gap and another ranking of the magnetic orders.", "The moments on neptunium are the spins alone, without the orbital moment, which opposes the spin and is usually as large or larger. The real moments on neptunium, and their order, may be quite different, or they may vanish.", "r²SCAN puts the filled 5f levels of neptunium too high and the empty ones too low, so the real gap may be much wider than r²SCAN's, as it was by 1.5 to 2 eV in our tests of three dioxides."], "caution": "Some of these results are doubtful; see the notes after them.", "structure": {"cell": {"a": 6.755, "c": 12.831}, "sites": [["Na", "4e", 0, 0, 0.334], ["Np", "2a", 0, 0, 0], ["Br", "4f", 0.2895, 0.2895, 0], ["Br", "8j", 0.3042, 0.3042, 0.3405]], "relaxed_in": "r²SCAN+rVV10", "starting_structure": "a calculated one from the Open Quantum Materials Database"}, "values": {"magnetic_order": "ferromagnetic", "kind_of_order_is_decided_in_this_method": false, "net_moment_μB_per_formula_unit": 3.0, "magnetisation_T": 0.12, "site_moments_μB": {"Np": 2.96}, "with_spin_orbit": {"sizes_of_spin_moments_μB": {"Np": 2.82}, "net_spin_moment_μB_per_formula_unit": 2.88}, "without_it_on_the_same_k_points": {"sizes_of_spin_moments_μB": {"Np": 2.96}, "net_spin_moment_μB_per_formula_unit": 3.0}, "list_of_orders_from_another_structure_or_filling": [{"order": "spins opposed in half of the Np–Np pairs at 6.83 Å and half at 7.93 Å", "energy_meV_per_magnetic_atom": -203}, {"order": "spins opposed in all of the Np–Np pairs at 6.83 Å and half at 7.93 Å", "energy_meV_per_magnetic_atom": -201}, {"order": "parallel spins", "energy_meV_per_magnetic_atom": 0}, {"order": "spins opposed in none of the Np–Np pairs at 6.83 Å and half at 7.93 Å", "energy_meV_per_magnetic_atom": 0.1}]}, "ground_state": {"method": "r²SCAN+rVV10", "program": "dft", "energy_above_hull_meV_per_atom": 18}, "notes_on_the_results": {"notes": ["By their coarse meshes of k-points, the list's energies can be several meV off.", "The crystal lies 18 meV per atom above another structure of this formula, one built by analogy in space group P-3m1.", "The magnetic order is undecided, since the lowest states are too close to rank with confidence. One of them has opposed spins and no net moment, and the values are for another.", "This is the lowest state found from six collinear starts. The list's distances and energies, per Np, are from rougher runs with fewer k-points, on the structure to which parallel spins first relaxed. With the two compared states relaxed and with the full k-points, the best other state (spins opposed in all of the pairs at 6.83 Å and half at 7.93 Å) lies within 0.1 meV per Np of it. The list leaves out further states, from +0.3 up.", "Parallel spins gain 255 meV per Np by a distortion that changes the crystal's symmetry, to which an opposed order led, and the comparison allows for that. Much of that gain may come from another filling of the f orbitals, and not from the atoms' moves.", "A distortion to a lower symmetry shifts atoms by up to 0.02 Å, which is averaged out in the structure that is given.", "The list is from before parallel spins gained 255 meV per Np, so its differences hold much of that gain, and aren't couplings of the spins."]}}